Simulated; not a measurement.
{"material": "amorphous Si₃₇Se₆₃", "nominal_atomic_percent": {"Se": 63.0, "Si": 37.0}, "how_its_cells_were_made": "A learned potential (a NEP) cooled 6 melts of about 100 atoms (starting temperature 1200 K) at 0.7 K/ps, under 0.3 GPa, and another, PET-MAD, annealed them. VASP, in r²SCAN+rVV10 without spin, then relaxed each glass's atoms and volume at 0 K. The melts were cooled under a load, which was chosen to bring six trial glasses near their measured densities. So fast a quench leaves more disorder than a real glass has, and the composition may really crystallise or unmix.", "cell": "Number 4 of 6. One cell's values scatter about the glass's.", "atoms_in_the_cell": {"Se": 63, "Si": 37}, "structure": {"method": "A learned potential's quench, last relaxed in r²SCAN+rVV10 by our DFT code.", "cubic_cell_side_angstrom": 14.269, "positions_angstrom": {"Se": [[2.09, 4.73, 14.19], [6.68, 2.91, 4.16], [7.67, 2.69, 12.15], [0.01, 7.79, 8.04], [6.69, 8.04, 7.85], [12.56, 9.63, 11.98], [11.47, 3.45, 12.38], [2.36, 2.24, 6.47], [12.41, 10.45, 5.86], [12.69, 13.46, 12.5], [9.32, 13.53, 10.37], [3.12, 8.09, 6.11], [3.36, 8.57, 9.85], [2.86, 5.25, 7.91], [11.52, 14.14, 6.24], [0.1, 13.16, 3.93], [11.62, 6.66, 10.59], [12.53, 11.84, 9.21], [12.16, 1.19, 9.3], [6.84, 10.36, 4.81], [1.6, 11.08, 12.94], [4.21, 13.19, 6.69], [12.0, 1.23, 1.74], [6.9, 8.99, 12.72], [10.67, 7.96, 0.54], [3.56, 2.13, 2.24], [4.18, 13.47, 13.76], [3.73, 8.15, 14.16], [12.25, 8.1, 3.61], [9.93, 10.94, 2.85], [9.45, 4.21, 9.19], [10.62, 7.47, 7.08], [8.76, 2.19, 6.64], [1.06, 5.98, 11.17], [12.59, 4.9, 1.46], [0.5, 2.11, 12.0], [5.39, 5.85, 11.68], [5.93, 3.41, 8.86], [8.47, 13.71, 4.19], [0.4, 8.06, 0.86], [5.84, 11.3, 9.7], [12.9, 11.11, 1.07], [6.87, 8.07, 1.63], [6.1, 0.27, 7.16], [9.35, 11.18, 7.47], [6.85, 11.62, 1.31], [13.63, 4.07, 8.85], [0.87, 0.01, 0.47], [0.51, 2.57, 3.36], [3.01, 6.0, 2.98], [7.01, 0.96, 0.87], [3.86, 10.29, 6.69], [3.2, 0.49, 9.71], [0.69, 13.24, 7.43], [2.52, 11.02, 2.07], [5.84, 4.47, 1.01], [4.81, 13.45, 3.43], [9.43, 5.53, 3.25], [11.55, 3.33, 4.91], [9.1, 5.97, 12.68], [6.38, 6.74, 4.76], [9.66, 11.41, 13.51], [4.06, 2.73, 12.21]], "Si": [[9.38, 4.06, 11.41], [10.31, 9.53, 6.12], [6.81, 12.28, 3.5], [7.45, 10.09, 10.79], [7.29, 1.05, 5.36], [10.43, 8.16, 9.25], [5.87, 3.68, 11.06], [2.31, 12.48, 0.35], [14.06, 0.52, 2.42], [12.47, 3.13, 2.97], [5.59, 13.5, 1.26], [5.02, 9.5, 8.53], [11.16, 10.2, 10.26], [8.06, 7.34, 3.39], [2.54, 0.31, 7.52], [2.03, 9.59, 0.34], [2.41, 2.39, 10.66], [14.23, 2.54, 5.75], [11.43, 12.07, 7.09], [8.91, 9.41, 4.22], [8.05, 2.17, 8.96], [5.28, 8.34, 3.37], [12.93, 2.73, 10.78], [11.92, 11.4, 13.28], [3.64, 4.29, 1.55], [8.06, 8.13, 9.68], [1.65, 4.37, 9.58], [11.45, 9.53, 1.98], [11.21, 6.52, 2.26], [2.25, 6.74, 0.94], [2.32, 7.47, 8.15], [5.83, 2.47, 2.1], [11.58, 13.62, 10.52], [7.35, 7.0, 11.61], [13.82, 0.14, 5.81], [13.65, 6.36, 9.66], [9.35, 11.4, 11.24]]}}, "density": {"method": "The volume that VASP's r²SCAN+rVV10 gave after the learned potential's quench.", "known_error": "It was about 4% under the measured density in 32 chalcogenide glasses and films.", "g_per_cm3": 3.44}, "thermal_conductivity": {"method": "Calculated by the harmonic theory of Allen and Feldman, in r²SCAN+rVV10 without spin, by our plane-wave PAW DFT code. That relaxed the cell's atoms again at its volume, to 0.003 eV/Å, and found its force constants by perturbation theory, at 300 eV and Γ. They were interpolated to 4×4×4 wavevectors, with the long-ranged forces of the Born charges. A mode's diffusivity sums its couplings to the others by the heat flux, and we gave that sum's delta function a Gaussian's standard deviation of 0.51 meV, which is four spacings of the lower half of the modes. The modes have Bose–Einstein statistics, and the structure is frozen at every temperature. Anharmonicity, the long free paths of sound waves, any electrons' heat and a film's interfaces are left out.", "known_error": "It usually reads low, and it failed its check on changes. For about 35 chalcogenide glasses and films at room temperature, it gave a median of about 0.75 of the measured value, and 0.6 to 1.15 for eight in ten. Most bulk selenides read about 0.7, as did Ge₂Sb₂Te₅, the best-measured film, while one laboratory's films and two Te-rich glasses mostly read high. It followed the changes among bulk Ge–Ga–Se glasses, but among like tellurides it did worse than assuming none. Other temperatures are unchecked, and many such glasses soften or crystallise below 600 K.", "at_300_k_w_per_m_k": 0.175, "along_x_y_and_z_at_300_k_w_per_m_k": [0.172, 0.229, 0.124], "by_temperature_w_per_m_k": {"100 K": 0.141, "150 K": 0.157, "200 K": 0.166, "250 K": 0.172, "300 K": 0.175, "400 K": 0.179, "500 K": 0.181, "600 K": 0.183}}, "dielectric_response": {"method": "Perturbation theory in r²SCAN+rVV10 by our DFT code, on one shifted k-point, with the ions' part from the harmonic modes at Γ. One soft mode can dominate that part in a cell.", "known_error": "These weren't checked against measurements, and defect levels in a quenched cell's gap can inflate them. In 99 chalcogenide cells the electronic constant was a median 6% above that of a method in VASP, and the static one 9%.", "electronic_dielectric_constant": 5.65, "static_dielectric_constant": 8.25, "mean_born_charges_e": {"Se": -1.17, "Si": 2.0}}, "run_times": ["r²SCAN+rVV10 relaxation, perturbation theory with a field and Allen–Feldman sums in our DFT code (100 atoms): 734 s on 16 vCPUs (AMD EPYC)."]}